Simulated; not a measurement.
{"formula": "La2RhCu3Sn4", "space_group": "P-4m2", "property": "relaxed structure and formation energy", "method": {"name": "r²SCAN", "program": "dft", "known_error": "On alloys and other crystals with few anions or none in our tests, it missed measured formation enthalpies by 0.05 eV per atom and volumes by 1.5% on average. Its competing phases and elements may have used any of our builds. Put on one zero, their energies agreed within 0.13 meV per atom in nine of ten, but about one magnetic run in fifty ended in another state."}, "notes": ["A learned potential took the relaxation's first steps, and DFT finished it. No distortion of lower symmetry was looked for, except any that an order of spins or orbitals brings, so the crystal may be unstable against one.", "The values with spin–orbit coupling rest on a further run, with no atom moved. All the others leave it out.", "The hull is built from a list of measured and predicted phases of these elements, in the same method. Most of those were relaxed by a learned potential and then loosely by DFT, which in a few left the potential's cell as it was.", "In our tests the cohesive energies of 22 transition metals missed by 0.4 eV per atom on average, and a compound carries its elements' errors in proportion.", "The states at the Fermi level are averaged over about 0.1 eV.", "A label such as Cu1 counts that element's sites, in the structure's order.", "The formation energy is relative to double hcp La, fcc Rh, fcc Cu and grey Sn.", "Our list of phases has no other structure of this formula, so none was compared.", "r²SCAN puts grey tin, the reference for Sn, about 0.1 eV per atom too far below white tin, the metal (against the real difference in Mehl et al., arXiv:2010.07168). So a metal's formation energy can be about 0.1 eV too high for each Sn atom, as our fit to measured intermetallics also finds, with a wide scatter. That changes its energy above the hull only where elemental Sn is a competing phase."], "structure": {"cell": {"a": 4.523, "c": 10.576}, "sites": [["La", "2g", 0, 0.5, 0.2397], ["Rh", "1a", 0, 0, 0], ["Cu", "1b", 0.5, 0.5, 0], ["Cu", "2g", 0, 0.5, 0.6324], ["Sn", "1c", 0.5, 0.5, 0.5], ["Sn", "1d", 0, 0, 0.5], ["Sn", "2g", 0, 0.5, 0.8741]], "relaxed_in": "r²SCAN", "before_relaxation": {"source": "a calculated one from the Alexandria database", "space_group": "P-4m2", "cell": {"a": 4.566, "c": 10.604}, "sites": [["La", "2g", 0, 0.5, 0.2382], ["Rh", "1a", 0, 0, 0], ["Cu", "1b", 0.5, 0.5, 0], ["Cu", "2g", 0, 0.5, 0.632], ["Sn", "1c", 0.5, 0.5, 0.5], ["Sn", "1d", 0, 0, 0.5], ["Sn", "2g", 0, 0.5, 0.874]]}}, "values": {"formation_energy_eV_per_atom": -0.551, "energy_above_hull_meV_per_atom": 37, "cohesive_energy_eV_per_atom": 4.35, "band_gap_eV": 0.0, "states_at_fermi_level_per_eV_per_atom": 0.46, "unenhanced_sommerfeld_coefficient_mJ_per_K2_per_mol_of_atoms": 1.08, "density_g_per_cm3": 8.03, "volume_Å3_per_atom": 21.63, "magnetic_order": "none", "formation_energy_with_spin_orbit_eV_per_atom": -0.551, "band_gap_with_spin_orbit_eV": 0.0, "states_at_fermi_level_with_spin_orbit_per_eV_per_atom": 0.46, "dimensions_of_bonding": 3, "is_polar": false, "nearest_neighbours_Å": {"Cu–Sn": 2.56, "Rh–Sn": 2.62, "La–Rh": 3.4}, "neighbours": {"La": "2 Rh at 3.40 Å, 6 Cu (2 at 3.40 and 4 at 3.47 Å) and 8 Sn (4 at 3.42 and 4 at 3.56 Å) [1 more Sn at 3.87 Å]", "Rh": "4 Sn at 2.62 Å, 4 Cu at 3.20 Å and 4 La at 3.40 Å", "Cu1": "4 Sn at 2.62 Å, 4 Rh at 3.20 Å and 4 La at 3.40 Å", "Cu2": "5 Sn (1 at 2.56 and 4 at 2.66 Å) and 4 La at 3.47 Å", "Sn1 and Sn2": "4 Cu at 2.66 Å, 4 Sn at 3.20 Å and 4 La at 3.56 Å [distorted cuboctahedron]", "Sn3": "3 Cu (1 at 2.56 and 2 at 2.62 Å), 2 Rh at 2.62 Å and 4 La at 3.42 Å [1 more La at 3.87 Å]"}, "lowest_mixture_of_other_formulas": [{"formula": "LaCu2Sn2", "space_group": "P4/nmm", "share_of_atoms": 0.5, "formation_energy_eV_per_atom": -0.501, "structure_is_from": "the Materials Project"}, {"formula": "LaRhSn2", "space_group": "Cmcm", "share_of_atoms": 0.4, "formation_energy_eV_per_atom": -0.844, "structure_is_from": "the Materials Project"}, {"formula": "Cu", "share_of_atoms": 0.1}], "energy_above_that_mixture_meV_per_atom": 37}, "notes_on_the_results": {"notes": ["No lower state came from starting with parallel or opposed spins."]}, "run_times": {"relaxation_and_ground_state": ["The learned potential PET-MAD, first guess at the structure, which DFT may not use (10 atoms): 17 s on 4 vCPUs (AMD EPYC).", "r²SCAN single point, 8 runs: from 14 s (10 atoms, 144 k-points, light settings) to 59 s (20 atoms, 72 k-points, spin-polarised, light settings) on 4 vCPUs (AMD EPYC), summing to 4.3 min.", "r²SCAN single point (20 atoms, 72 k-points, spin-polarised, light settings): 26 s on 16 vCPUs (AMD EPYC).", "r²SCAN relaxation (10 atoms, 192 k-points, 5 steps): 15 s on 16 vCPUs (AMD EPYC).", "r²SCAN single point with band energies (10 atoms, 196 k-points, bands at 121 k-points): 11 s on 16 vCPUs (AMD EPYC).", "r²SCAN single point with density of states (10 atoms, 147 k-points, 1,176-point k-mesh for the density of states): 11 s on 16 vCPUs (Intel Xeon).", "r²SCAN+SOC single point with density of states (10 atoms, 147 k-points, 1,176-point k-mesh for the density of states): 43 s on 16 vCPUs (AMD EPYC).", "Together these used 47 vCPU-minutes."]}}